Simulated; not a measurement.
{"formula": "Ta2Ni3B2", "space_group": "Cmmm", "property": "plasma frequency and Fermi velocity", "method": {"name": "r²SCAN", "program": "The DFT code and BoltzTraP2 26.3.1", "known_error": "In our tests on 28 metals, its plasma frequencies missed the measured ones by 13% in the median and were mostly too high, most of all in the magnets Fe and FeSn, at 1.7 and 2.6 times the measured."}, "notes": ["BoltzTraP2 interpolated the bands from 1128 irreducible k-points. The sums over the Fermi surface are at 300 K, without spin–orbit coupling. The plasma frequency is Drude's, unscreened. All electrons are taken to have one mean free path λ, which isn't calculated. Correlations that make electrons heavier are left out."], "structure": {"cell": {"a": 3.033, "b": 15.52, "c": 3.264}, "sites": [["Ta", "4i", 0, 0.1664, 0], ["Ni", "2a", 0, 0, 0], ["Ni", "4j", 0, 0.4235, 0.5], ["B", "4j", 0, 0.2802, 0.5]], "relaxed_in": "r²SCAN", "starting_structure": "a calculated one from the Alexandria database"}, "values": {"plasma_frequency_eV": 3.35, "rms_fermi_velocity_1e5_m_per_s": 3.34, "resistivity_times_mean_free_path_1e-16_ohm_m2": 15.8, "lowest_plasma_frequency_eV": 1.91, "highest_plasma_frequency_eV": 4.17, "resistivity_times_mean_free_path_along_best_axis_1e-16_ohm_m2": 10.6, "resistivity_times_mean_free_path_along_worst_axis_1e-16_ohm_m2": 44.4}, "ground_state": {"method": "r²SCAN", "program": "dft", "energy_above_hull_meV_per_atom": 111, "magnetic_order": "none"}, "notes_on_the_results": {"notes": ["The plasma frequency is 4.17 eV along c, 3.54 along a and 1.91 along b, with a root mean square of 3.35. On their own k-mesh, these sums have 0.42 states per eV and atom at the Fermi level.", "The resistivity times λ is 10.6 × 10⁻¹⁶ Ω m² along c, 13.6 along a and 44.4 along b, with a harmonic mean of 15.8."]}, "run_times": {"this_property": ["r²SCAN single point with band energies, 3 runs (7 atoms, 640 k-points): from 16 s (bands at 176 k-points) to 29 s (bands at 320 k-points) on 4 vCPUs (AMD EPYC), summing to 74 s.", "r²SCAN single point with band energies, 2 runs (7 atoms, 640 k-points): 8 s (bands at 417 k-points) and 10 s (bands at 1,128 k-points) on 16 vCPUs (AMD EPYC).", "BoltzTraP2, band interpolation and Boltzmann transport, 3 runs (7 atoms, 7 bands): from 4 s (176 irreducible k-points) to 8 s (1,128 irreducible k-points) on 4 vCPUs (AMD EPYC), summing to 17 s.", "Together these used 11 vCPU-minutes."]}}